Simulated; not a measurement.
{"formula": "Sr2In5Sn", "space_group": "I4mm", "property": "orbital make-up of the electronic states", "method": {"name": "r²SCAN, with Löwdin's projections of the states", "program": "our DFT code", "known_error": "In our tests on 61 crystals, our DFT code and VASP agreed within 0.05 eV on a centre and 1 point on a share nine times in ten, but another choice of orbitals often changes a share by 10 to 60% of itself, and typically moves a centre by 0.1 eV, or by 0.3 for an early metal's d and 0.7 for a metal's p."}, "notes": ["Our DFT code projects the states on free atoms' orbitals, made orthogonal by Löwdin's method, and our own script averages over energy, so counts and shares are approximate.", "A shell's centre is the mean energy of the middle 80% of its filled states, over all its element's atoms, and its marks are the means around their 10% and 90% points. Its count includes its share of the bonds, so a formally empty shell has one too.", "Energies are from the Fermi level, and states are counted down to −17 eV. A shell may have gaps between its marks, so its centre is a mean and needn't be a level. Weight in a distant band can pull a mark far out, and the centre too.", "Densities of states are of both spins, and are converged to about 5%, except beside narrow peaks and in dips. Those at the Fermi level are averaged over about 0.1 eV, so beside a steep edge they take in its tail.", "The rest of the states lies in shells that aren't named, such as most elements' outer s, or in no orbital, as between the atoms. Most metals' empty p shells aren't projected on, so their neighbours' counts and shares take in part of that weight.", "The empty d shell of Sr is projected on for the shares, and not for the counts.", "The d shell of Sr is wide enough to take in part of the neighbours' states, so its weight at the Fermi level can be too high.", "These states are calculated without spin–orbit coupling, which would split In 5p and Sn 5p."], "values": {"filled_shells": {"In 5s": {"electrons_per_atom": 1.3, "centre_eV": -5.15, "lower_mark_eV": -8.1, "upper_mark_eV": -1.9}, "In 5p": {"electrons_per_atom": 2.1, "centre_eV": -2.5, "lower_mark_eV": -6.8, "upper_mark_eV": -0.5}, "Sn 5s": {"electrons_per_atom": 1.5, "centre_eV": -6.97, "lower_mark_eV": -8.9, "upper_mark_eV": -3.2}, "Sn 5p": {"electrons_per_atom": 3.0, "centre_eV": -2.18, "lower_mark_eV": -5.7, "upper_mark_eV": -0.7}}, "states_at_the_fermi_level_per_eV_per_atom": 0.35, "mean_states_per_eV_per_atom_in_ranges_from_the_fermi_level": {"−1.5 to 0 eV": 0.55, "−0.3 to 0 eV": 0.37, "0 to 0.3 eV": 0.39, "0 to 1.5 eV": 0.41}, "shares_at_the_fermi_level_percent": {"In 5p": 54, "Sr 4d": 28, "In 5s": 8, "Sn 5p": 6, "Sn 5s": 1, "the rest": 3}, "states_at_the_fermi_level_per_eV_per_atom_of_its_element": {"Sr 4d": 0.39, "In 5s": 0.046, "In 5p": 0.3, "Sn 5s": 0.02, "Sn 5p": 0.16}}, "structure": {"cell": {"a": 6.553, "c": 11.15}, "sites": [["Sr", "4b", 0, 0.5, 0], ["In", "2a", 0, 0, 0.0945], ["In", "8c", 0.2284, 0.2284, 0.7479], ["Sn", "2a", 0, 0, 0.4068]], "relaxed_in": "r²SCAN", "starting_structure": "a calculated one from the Alexandria database"}, "ground_state": {"method": "r²SCAN", "program": "our DFT code", "energy_above_hull_meV_per_atom": 54, "magnetic_order": "none"}, "notes_on_the_results": {"notes": ["Within 1.5 eV of the Fermi level the density of states, per eV and atom and averaged over about 0.1 eV, is highest (0.81) at −1.10 eV. It stays above half of that from −1.83 to −0.73 eV, which reaches beyond those 1.5 eV. Within 1.5 eV of the Fermi level it is lowest (0.27) at +0.40 eV."]}, "run_times": {"this_property": ["Our DFT code, r²SCAN single point with density of states, 2 runs (8 atoms, 7×7×7 k-mesh, 12×12×12 k-mesh for the density of states): 31 to 40 s each on 16 vCPUs (AMD EPYC).", "Of these, the runs added for the analysis of the shells (methods run: r²SCAN) used 11 vCPU-minutes.", "Of these, the runs added for the analysis of the Fermi level (methods run: r²SCAN) used 8.3 vCPU-minutes.", "A calculation may also rest on runs that weren't added for it."]}}